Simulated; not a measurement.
{"formula": "ZrCu2P2", "space_group": "Cmcm", "property": "plasma frequency and Fermi velocity", "method": {"name": "r²SCAN", "program": "The DFT code and BoltzTraP2 26.3.1", "known_error": "In our tests on 28 metals, its plasma frequencies missed the measured ones by 13% in the median and were mostly too high, most of all in the magnets Fe and FeSn, at 1.7 and 2.6 times the measured."}, "notes": ["BoltzTraP2 interpolated the bands from 1758 irreducible k-points. The sums over the Fermi surface are at 300 K, without spin–orbit coupling. The plasma frequency is Drude's, unscreened. All electrons are taken to have one mean free path λ, which isn't calculated. Correlations that make electrons heavier are left out."], "values": {"plasma_frequency_eV": 3.88, "rms_fermi_velocity_1e5_m_per_s": 5.61, "resistivity_times_mean_free_path_1e-16_ohm_m2": 20.3, "lowest_plasma_frequency_eV": 2.43, "highest_plasma_frequency_eV": 4.84, "resistivity_times_mean_free_path_along_best_axis_1e-16_ohm_m2": 13.2, "resistivity_times_mean_free_path_along_worst_axis_1e-16_ohm_m2": 43.0}, "structure": {"cell": {"a": 3.575, "b": 22.259, "c": 3.587}, "sites": [["Zr", "4c", 0, 0.1576, 0.25], ["Cu", "4c", 0, 0.5425, 0.25], ["Cu", "4c", 0, 0.9588, 0.25], ["P", "4c", 0, 0.3881, 0.25], ["P", "4c", 0, 0.7499, 0.25]], "relaxed_in": "r²SCAN", "starting_structure": "a calculated one from the Alexandria database"}, "ground_state": {"method": "r²SCAN", "program": "dft", "energy_above_hull_meV_per_atom": 79, "magnetic_order": "none"}, "notes_on_the_results": {"notes": ["The plasma frequency is 4.84 eV along c, 3.99 along a and 2.43 along b, with a root mean square of 3.88. On their own k-mesh, these sums have 0.26 states per eV and atom at the Fermi level.", "The resistivity times λ is 13.2 × 10⁻¹⁶ Ω m² along c, 20.5 along a and 43.0 along b, with a harmonic mean of 20.3.", "The remaining notes are on the crystal's structure and ground state.", "The crystal lies 79 meV per atom above another structure of this formula, one from the Materials Project in space group P-3m1."]}, "run_times": {"this_property": ["r²SCAN single point with band energies, 8 runs (10 atoms, 432 k-points): from 9 s (bands at 125 k-points) to 17 s (bands at 879 k-points) on 16 vCPUs (AMD EPYC), summing to 1.9 min.", "BoltzTraP2, band interpolation and Boltzmann transport, 4 runs (10 atoms, 4 bands): from 5 s (125 irreducible k-points) to 16 s (1,758 irreducible k-points) on 4 vCPUs (Intel Xeon), summing to 32 s.", "Together these used 33 vCPU-minutes."]}}